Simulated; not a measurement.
{"formula": "GdCuO3", "space_group": "Pnma", "property": "band gap", "method": {"name": "HSE06, without phonons or spin–orbit coupling", "program": "dft", "known_error": "In our one test on a compound with trivalent Cu, Ag or Au, the mixed-valent AgO, HSE06's gap was a few tenths of an eV narrower than the measured one, though it often overstates other metals' gaps between d levels."}, "notes": ["HSE06's band edges were sought on its k-mesh, at points where the ground state's bands lie at or near their edges, and where its own levels pointed to a narrower gap. So a place that symmetry doesn't fix is usually taken from those bands, and is only rough.", "HSE06 with spin–orbit coupling isn't set up here for magnets.", "Coordinates of k are in the reciprocal axes of the conventional cell.", "The remaining notes are on the crystal's structure and ground state.", "r²SCAN can choose the wrong magnetic order, or give one to a crystal that really has none."], "caution": "The crystal's structure or ground state is in some doubt; see the notes after the results.", "structure": {"cell": {"a": 6.292, "b": 7.027, "c": 5.253}, "sites": [["Gd", "4c", 0.1034, 0.25, 0.4747], ["Cu", "4a", 0, 0, 0], ["O", "4c", 0.4608, 0.25, 0.6132], ["O", "8d", 0.1554, 0.5476, 0.7113]], "relaxed_in": "r²SCAN", "starting_structure": "a calculated one from the Open Quantum Materials Database"}, "values": {"band_gap_eV": 1.54, "gap_type": "indirect", "valence_top_at": "Γ", "conduction_bottom_at": "near k = (0, 0, 0.31)", "least_direct_gap_eV": 1.58, "least_direct_gap_at": "Γ", "band_gap_with_spin_orbit_eV": null}, "ground_state": {"method": "r²SCAN", "program": "dft", "energy_above_hull_meV_per_atom": 28, "band_gap_eV": 0.4, "magnetic_order": "antiferromagnetic", "kind_of_order_is_decided_in_this_method": false}, "notes_on_the_results": {"notes": ["In hindsight, the test on AgO probably shows no error of HSE06's.", "The remaining notes are on the crystal's structure and ground state.", "Learned potentials relaxed some other structures of this formula and put them higher, and DFT didn't calculate them, so one may still be lower.", "The magnetic order is undecided, since the lowest states are too close to rank with confidence."]}, "run_times": {"this_property": ["HSE06 single point with band energies (20 atoms, 36 k-points, bands at 9 k-points, spin-polarised): 2.5 min on 16 vCPUs (AMD EPYC)."]}}